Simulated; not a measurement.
{"formula": "LuTiO3Cl", "space_group": "C2/m", "property": "phonon spectrum", "method": {"name": "harmonic phonons by finite displacements in r²SCAN", "program": "The DFT code for the forces and phonopy 4.13 for the interpolation, with our own scripts for the force constants and sums", "known_error": "In our tests of r²SCAN on insulators without moments, the highest optical frequency at Γ, without any longitudinal shift, was typically 1.3% from the measured one (91 crystals) and the entropy at 298 K 1.2% (62), with nine in ten within about 6 and 4%, but one soft polar mode was 30% too low."}, "notes": ["The force constants are from frozen waves at 6 distinct wavevectors, on a superlattice that is at least 7 Å across.", "The LO–TO splitting is from Born charges and ε∞ found by perturbation theory with r²SCAN.", "The optical frequencies at Γ are without the shift of the longitudinal modes.", "The sums over the modes are given whether or not the crystal survives to each temperature, and leave out anharmonicity and thermal expansion.", "An instability between the calculated wavevectors could be missed, as could a weak one to a uniform strain.", "The Debye temperature is that of a Debye spectrum with the same mean frequency, and can lie far from the usual one, which rests on the sound waves.", "The dispersion's lines are in the reciprocal axes of the conventional cell, and run from Γ up to the wave that doubles the primitive cell. A point with * is interpolated, which is least sure for the lowest branches, and can make a real mode imaginary. At ζ = 0 the longitudinal modes have their shift for that direction. On a superlattice under 10 Å across, a low mode with * can be off by half or more, as one was in our test of HfVGe. Here the interpolation may well make the lowest modes too soft.", "Wavevectors q are in the reciprocal axes of the conventional cell.", "The remaining notes are on the crystal's structure and ground state.", "In a wide-gap oxide of Ti, V, Nb, Ta, Mo or W, the gap in r²SCAN is typically 0 to 15% below the measured edge of absorption, by our tests."], "caution": "Some of these results are doubtful; see the notes after them.", "values": {"has_imaginary_modes": false, "highest_frequency_cm-1": 814, "optical_frequencies_at_gamma_cm-1": [83, 84, 123, 132, 133, 137, 143, 148, 163, 192, 203, 204, 210, 218, 233, 268, 297, 312, 319, 329, 380, 394, 413, 469, 476, 484, 549, 574, 578, 623, 640, 724, 765], "highest_longitudinal_frequency_at_gamma_cm-1": 813, "frequencies_at_zone_boundary_cm-1": {"q = (0, 0, 1/2)": [35, 36, 68, 71, 74, 113, 122, 132, 141, 146, 147, 168, 200, 210, 216, 218, 230, 245, 268, 297, 315, 322, 328, 380, 394, 413, 469, 476, 484, 566, 574, 622, 623, 640, 765, 788], "q = (1, 0, 0)": [61, 79, 80, 85, 93, 99, 115, 123, 141, 147, 158, 168, 177, 204, 212, 231, 236, 266, 284, 294, 315, 332, 346, 373, 374, 448, 448, 458, 486, 502, 574, 623, 640, 693, 741, 808], "q = (1, 0, 1/2)": [61, 66, 85, 86, 95, 105, 107, 117, 151, 152, 154, 169, 169, 212, 222, 224, 232, 266, 282, 290, 317, 333, 346, 374, 374, 442, 448, 464, 485, 503, 574, 623, 628, 701, 749, 805], "q = (1/2, 1/2, 0)": [73, 86, 91, 100, 125, 132, 139, 142, 167, 194, 197, 203, 212, 222, 225, 234, 245, 287, 308, 329, 334, 341, 355, 370, 409, 423, 451, 460, 534, 547, 585, 612, 660, 702, 771, 775], "q = (1/2, 1/2, 1/2)": [75, 80, 90, 101, 122, 133, 135, 150, 168, 188, 194, 202, 216, 219, 236, 236, 246, 286, 307, 328, 333, 341, 354, 370, 410, 423, 451, 460, 534, 546, 585, 615, 655, 705, 771, 774]}, "dispersion_cm-1": {"(ζ, 0, 0)": {"ζ = 0": [0, 0, 0, 83, 84, 123, 133, 137, 141, 143, 148, 166, 192, 203, 210, 218, 219, 233, 268, 297, 319, 329, 375, 380, 394, 443, 469, 476, 484, 552, 574, 623, 640, 653, 764, 810], "ζ = 1/2*": [40, 52, 72, 84, 91, 108, 122, 124, 148, 152, 154, 171, 174, 201, 211, 219, 230, 245, 267, 310, 316, 327, 373, 378, 383, 420, 457, 485, 489, 514, 574, 623, 638, 691, 741, 813], "ζ = 1": [61, 79, 80, 85, 93, 99, 115, 123, 141, 147, 158, 168, 177, 204, 212, 231, 236, 266, 284, 294, 315, 332, 346, 373, 374, 448, 448, 458, 486, 502, 574, 623, 640, 693, 741, 808]}, "(0, ζ, 0)": {"ζ = 0": [0, 0, 0, 83, 84, 126, 132, 137, 143, 148, 151, 163, 192, 203, 204, 210, 218, 233, 294, 297, 312, 319, 329, 394, 413, 469, 476, 484, 549, 569, 578, 623, 640, 688, 724, 764], "ζ = 1/2*": [74, 83, 85, 107, 120, 133, 141, 151, 165, 192, 194, 197, 215, 220, 232, 234, 244, 284, 311, 328, 334, 335, 357, 388, 392, 437, 439, 460, 535, 550, 587, 618, 654, 702, 771, 772], "ζ = 1": [61, 79, 80, 85, 93, 99, 115, 123, 141, 147, 158, 168, 177, 204, 212, 231, 236, 266, 284, 294, 315, 332, 346, 373, 374, 448, 448, 458, 486, 502, 574, 623, 640, 693, 741, 808]}, "(0, 0, ζ)": {"ζ = 0": [0, 0, 0, 83, 84, 123, 133, 137, 138, 143, 148, 168, 202, 203, 210, 218, 233, 249, 268, 297, 315, 320, 329, 380, 394, 413, 469, 476, 484, 566, 574, 622, 623, 640, 764, 788], "ζ = 1/4*": [23, 24, 43, 79, 79, 123, 130, 133, 139, 142, 147, 169, 200, 210, 210, 218, 231, 247, 268, 297, 315, 321, 328, 380, 394, 413, 469, 476, 485, 566, 574, 622, 623, 640, 765, 788], "ζ = 1/2": [35, 36, 68, 71, 74, 113, 122, 132, 141, 146, 147, 168, 200, 210, 216, 218, 230, 245, 268, 297, 315, 322, 328, 380, 394, 413, 469, 476, 484, 566, 574, 622, 623, 640, 765, 788]}}, "density_of_states": {"bin_width_cm-1": 50, "percent_of_modes": [1, 10, 12, 11, 13, 5, 10, 7, 5, 5, 3, 5, 4, 2, 4, 3, 1]}, "mean_frequency_cm-1": 326, "mean_frequency_by_element_cm-1": {"Lu": 122, "Ti": 318, "O": 447, "Cl": 177}, "debye_temperature_of_the_mean_frequency_K": 626, "widest_gap_cm-1": 0, "zero_point_energy_meV_per_atom": 60.7, "vibrational_free_energy_meV_per_atom": {"50 K": 60, "100 K": 58, "200 K": 47, "298 K": 28, "600 K": -67, "1000 K": -249}, "vibrational_entropy_J_per_K_mol_atoms": {"50 K": 1.8, "100 K": 6.1, "200 K": 14.9, "298 K": 22.1, "600 K": 37.4, "1000 K": 49.6}, "isochoric_heat_capacity_J_per_K_mol_atoms": {"50 K": 3.7, "100 K": 9.2, "200 K": 16.2, "298 K": 19.8, "600 K": 23.3, "1000 K": 24.3}, "isochoric_specific_heat_at_298_K_J_per_g_K": 0.387, "mean_on_site_force_constant_N_per_m": {"Lu": 223, "Ti": 360, "O": 221, "Cl": 72}, "rms_displacement_along_one_axis_at_298_K_Å": null, "rms_displacement_along_one_axis_at_0_K_Å": null, "rms_displacement_by_axis_at_298_K_Å": null}, "structure": {"cell": {"a": 9.798, "b": 3.832, "c": 9.617, "beta": 106.55}, "sites": [["Lu", "4i", 0.2262, 0, 0.2034], ["Ti", "4i", 0.3824, 0, 0.5731], ["O", "4i", 0.1692, 0, 0.4333], ["O", "4i", 0.3484, 0, 0.7542], ["O", "4i", 0.422, 0, 0.3734], ["Cl", "4i", 0.1141, 0, 0.9066]], "relaxed_in": "r²SCAN", "starting_structure": "a calculated one from the Materials Project"}, "ground_state": {"method": "r²SCAN", "program": "dft", "energy_above_hull_meV_per_atom": 0, "magnetic_order": "none"}, "notes_on_the_results": {"notes": ["No mode is imaginary at the wavevectors that were calculated. Between them the interpolation dips to 13i cm⁻¹ in a few modes, which is probably its own error.", "The zone's boundary is listed only where a wave doubles the cell. The softest mode there has 64% of its kinetic energy on Lu, 18% on Ti and 16% on O, and moves the atoms mostly along b.", "The spectrum has no gap wider than 6 cm⁻¹.", "The displacements are unsettled and may be far off, and the sums at 50 to 200 K are less sure than the rest, since they rest on the longest waves, which the interpolation makes too soft."]}, "run_times": {"this_property": ["r²SCAN single point, 97 runs: from 9 s (12 atoms, 64 k-points) to 85 s (24 atoms, 32 k-points) on 4 vCPUs, summing to 78 min.", "r²SCAN DFPT permittivity and Born charges with their ground state (12 atoms, 48 k-points, further k-points of its own for the field's response): 34 s on 16 vCPUs (Intel Xeon).", "phonopy, phonon spectrum and thermal properties from given force constants (12 atoms): 13 s on 4 vCPUs (Intel Xeon).", "phonopy, phonon density of states from given force constants (12 atoms): 6 s on 4 vCPUs (Intel Xeon).", "phonopy, phonon dispersion from given force constants (12 atoms): 2 s on 4 vCPUs (Intel Xeon).", "Together these used 5.4 vCPU-hours."]}}